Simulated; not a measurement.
{"formula": "YSc4Ga5", "space_group": "P4/mmm", "property": "relaxed structure and formation energy", "method": {"name": "r²SCAN", "program": "dft", "known_error": "On alloys and other crystals with few anions or none in our tests, it missed measured formation enthalpies by 0.05 eV per atom and volumes by 1.5% on average. Its competing phases and elements may have used any of our builds. Put on one zero, their energies agreed within 0.13 meV per atom in nine of ten, but about one magnetic run in fifty ended in another state."}, "notes": ["A learned potential took the relaxation's first steps, and DFT finished it. No distortion of lower symmetry was looked for, except any that an order of spins or orbitals brings, so the crystal may be unstable against one.", "The hull is built from a list of measured and predicted phases of these elements, in the same method. Most of those were relaxed by a learned potential and then loosely by DFT, which in a few left the potential's cell as it was.", "In our tests the cohesive energies of 22 transition metals missed by 0.4 eV per atom on average, and a compound carries its elements' errors in proportion.", "The states at the Fermi level are averaged over about 0.1 eV.", "A label such as Sc1 counts that element's sites, in the structure's order.", "The formation energy is relative to hcp Y (ferromagnetic in r²SCAN, unlike the real metal; the moments lower that metal by about 40 meV per Y atom), hcp Sc (ferromagnetic in r²SCAN, unlike the real metal; the moments lower that metal by about 40 meV per Sc atom) and α-Ga.", "Our list of phases has no other structure of this formula, so none was compared."], "structure": {"cell": {"a": 3.393, "c": 16.859}, "sites": [["Y", "1a", 0, 0, 0], ["Sc", "2g", 0, 0, 0.2095], ["Sc", "2g", 0, 0, 0.4034], ["Ga", "1d", 0.5, 0.5, 0.5], ["Ga", "2h", 0.5, 0.5, 0.1139], ["Ga", "2h", 0.5, 0.5, 0.3068]], "relaxed_in": "r²SCAN", "before_relaxation": {"source": "a calculated one from the Alexandria database", "space_group": "P4/mmm", "cell": {"a": 3.409, "c": 16.95}, "sites": [["Y", "1a", 0, 0, 0], ["Sc", "2g", 0, 0, 0.2094], ["Sc", "2g", 0, 0, 0.4033], ["Ga", "1d", 0.5, 0.5, 0.5], ["Ga", "2h", 0.5, 0.5, 0.1134], ["Ga", "2h", 0.5, 0.5, 0.3067]]}}, "values": {"formation_energy_eV_per_atom": -0.63, "energy_above_hull_meV_per_atom": 74, "cohesive_energy_eV_per_atom": 4.07, "band_gap_eV": 0.0, "states_at_fermi_level_per_eV_per_atom": 0.41, "unenhanced_sommerfeld_coefficient_mJ_per_K2_per_mol_of_atoms": 0.97, "density_g_per_cm3": 5.28, "volume_Å3_per_atom": 19.4, "magnetic_order": "none", "dimensions_of_bonding": 3, "is_polar": false, "nearest_neighbours_Å": {"Sc–Ga": 2.89, "Y–Ga": 3.07}, "neighbours": {"Y": "8 Ga at 3.07 Å, 4 Y at 3.39 Å and 2 Sc at 3.53 Å", "Sc1": "8 Ga (4 at 2.89 and 4 at 2.91 Å), 5 Sc (1 at 3.27 and 4 at 3.39 Å) and 1 Y at 3.53 Å", "Sc2": "8 Ga at 2.90 Å and 6 Sc (1 at 3.26, 1 at 3.27 and 4 at 3.39 Å)", "Ga1": "8 Sc at 2.90 Å and 2 Ga at 3.26 Å", "Ga2": "4 Sc at 2.89 Å, 4 Y at 3.07 Å and 1 Ga at 3.25 Å", "Ga3": "8 Sc (4 at 2.90 and 4 at 2.91 Å) and 2 Ga at 3.25 and 3.26 Å"}, "lowest_mixture_of_other_formulas": [{"formula": "ScGa", "space_group": "Cmcm", "share_of_atoms": 0.6, "formation_energy_eV_per_atom": -0.683, "structure_is_from": "the Materials Project"}, {"formula": "Y2Sc3Ga4", "space_group": "P2_1/c", "share_of_atoms": 0.3, "formation_energy_eV_per_atom": -0.721, "structure_is_from": "Alexandria"}, {"formula": "YGa2", "space_group": "P6/mmm", "share_of_atoms": 0.1, "formation_energy_eV_per_atom": -0.773, "structure_is_from": "the Materials Project"}], "energy_above_that_mixture_meV_per_atom": 74}, "notes_on_the_results": {"notes": ["The relaxed crystal is itself among the listed phases, one from Alexandria.", "No lower state came from starting with parallel or opposed spins."]}, "run_times": {"relaxation_and_ground_state": ["The learned potential PET-MAD, first guess at the structure, which DFT may not use (10 atoms): 13 s on 4 vCPUs (AMD EPYC).", "r²SCAN single point, 9 runs (10 atoms): from 13 s (256 k-points, light settings) to 37 s (256 k-points, spin-polarised, light settings) on 4 vCPUs (AMD EPYC), summing to 3.5 min.", "r²SCAN single point, 2 runs (20 atoms, 128 k-points, spin-polarised, light settings): 12 s each on 16 vCPUs (AMD EPYC).", "r²SCAN relaxation (10 atoms, 256 k-points, 5 steps): 11 s on 16 vCPUs (AMD EPYC).", "r²SCAN single point with band energies (10 atoms, 256 k-points, bands at 141 k-points): 10 s on 16 vCPUs (AMD EPYC).", "Together these used 27 vCPU-minutes."]}}